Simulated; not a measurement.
{"formula": "Cs3SbO3", "space_group": "P2_13", "property": "electric field gradients and quadrupole couplings", "method": {"name": "r²SCAN+rVV10", "program": "dft", "known_error": "In our tests on 74 crystals, 83 quadrupole couplings of various elements lay typically 10% from the measured ones, and within 25% four times in five, though small ones can be far off."}, "notes": ["The gradients are for atoms at rest. Vzz is the tensor's principal value of largest size. A coupling is the size of eQVzz/h, for the isotope's tabulated quadrupole moment Q (Stone, IAEA, INDC(NDS)-0833, 2021). A site's number counts its element's sites in the structure's order.", "Spin–orbit coupling is left out, which can move the gradients at and beside Sb. In our tests it moved some heavy elements' by next to nothing, and Bi's in Bi₂Se₃ by over half.", "The remaining notes are on the crystal's structure and ground state.", "The gap in r²SCAN+rVV10 is typically 20 to 30% too narrow, by our tests."], "caution": "The crystal's structure or ground state is in some doubt; see the notes after the results.", "structure": {"cell": {"a": 9.078}, "sites": [["Cs", "4a", 0.02, 0.02, 0.02], ["Cs", "4a", 0.2736, 0.2736, 0.2736], ["Cs", "4a", 0.7779, 0.7779, 0.7779], ["Sb", "4a", 0.5046, 0.5046, 0.5046], ["O", "12b", 0.0057, 0.2062, 0.4595]], "relaxed_in": "r²SCAN+rVV10", "starting_structure": "a measured one from the Crystallography Open Database"}, "values": {"sites": {"Cs1": {"Vzz_1e21_V_per_m2": -0.45, "asymmetry": 0.0, "isotope": "133Cs", "quadrupole_coupling_size_MHz": 0.037, "highest_NQR_line_MHz": 0.008}, "Cs2": {"Vzz_1e21_V_per_m2": 2.8, "asymmetry": 0.0, "isotope": "133Cs", "quadrupole_coupling_size_MHz": 0.232, "highest_NQR_line_MHz": 0.05}, "Cs3": {"Vzz_1e21_V_per_m2": 5.68, "asymmetry": 0.0, "isotope": "133Cs", "quadrupole_coupling_size_MHz": 0.471, "highest_NQR_line_MHz": 0.101}, "Sb": {"Vzz_1e21_V_per_m2": -26.5, "asymmetry": 0.0, "Vzz_axis": "along ⟨111⟩", "isotope": "121Sb", "quadrupole_coupling_size_MHz": 348, "highest_NQR_line_MHz": 105}, "O": {"Vzz_1e21_V_per_m2": 7.92, "asymmetry": 0.15, "isotope": "17O", "quadrupole_coupling_size_MHz": 4.9, "highest_NQR_line_MHz": 1.46}}}, "ground_state": {"method": "r²SCAN+rVV10", "program": "dft", "energy_above_hull_meV_per_atom": 0, "magnetic_order": "none"}, "notes_on_the_results": {"notes": ["Among the atoms of Sb, Vzz lies along 4 different directions.", "By Löwdin's projections, Sb's p orbital along the axis of Vzz holds 0.98 electrons, and the two across it 0.60 each on average. These counts move charge from anions to cations, so they compare only between sites with like neighbours, and to about 0.03 electron. In our tests such counts followed large changes of a gradient, but not always those of about 10%.", "The remaining notes are on the crystal's structure and ground state.", "Learned potentials relaxed some other structures of this formula and put them higher, and DFT didn't calculate them, so one may still be lower."]}, "run_times": {"this_property": ["r²SCAN+rVV10 single point with electric field gradients (28 atoms, 54 k-points): 20 s on 16 vCPUs (AMD EPYC).", "r²SCAN+rVV10 single point (28 atoms, 54 k-points): 23 s on 16 vCPUs (AMD EPYC).", "Together these used 11 vCPU-minutes."]}}